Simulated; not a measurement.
{"formula": "InAlP2", "space_group": "I-42d", "property": "cell", "units": {"volume": "Å³ per atom", "a": "Å", "c": "Å"}, "notes": ["A calculated cell leaves out zero-point and thermal expansion, unless its method names them.", "The starting structure is a calculated one from the Alexandria database, with 8 atoms in the primitive cell.", "The real crystal is zinc blende with In and Al at random. This is an ordered model of it, of the chalcopyrite type.", "A method without structure_from relaxed the crystal itself. Its time sums all of its runs on this crystal, with any search of magnetic orders. A method with structure_from starts from that ground state, whose runs its time leaves out, and so does one with relaxed_again_from, which then relaxes the crystal by its own method. Runs on elements and free atoms, which many crystals share, are mostly left out too. Machines differ, so like runs' times can differ severalfold. K-points are counted before symmetry."], "calculated": {"the local density approximation": [{"method": "LDA", "program": "our DFT code", "values": {"volume": 22.19, "a": 5.625, "c": 11.22}, "vCPU_hours": 0.048, "longest_run": "Our DFT code, LDA single point with band energies (8 atoms, 75 k-points, bands at 38 k-points): 6 s on 4 vCPUs (AMD EPYC)"}], "GGAs": [{"method": "AM05", "program": "VASP 6.6.1", "values": {"volume": 22.78, "a": 5.675, "c": 11.317}}, {"method": "BLYP", "program": "our DFT code", "values": {"volume": 24.4, "a": 5.813, "c": 11.554}, "vCPU_hours": 0.052, "longest_run": "Our DFT code, BLYP relaxation (8 atoms, 75 k-points, 6 steps): 7 s on 4 vCPUs (AMD EPYC)"}, {"method": "PBE", "program": "VASP 6.6.1", "values": {"volume": 23.37, "a": 5.727, "c": 11.402}}, {"method": "PBE", "program": "our DFT code", "values": {"volume": 23.4, "a": 5.73, "c": 11.406}, "vCPU_hours": 0.05, "longest_run": "Our DFT code, PBE single point with band energies (8 atoms, 75 k-points, bands at 49 k-points): 7 s on 4 vCPUs (AMD EPYC)"}, {"method": "PBEsol", "program": "our DFT code", "values": {"volume": 22.7, "a": 5.669, "c": 11.301}, "vCPU_hours": 0.047, "longest_run": "Our DFT code, PBEsol single point with band energies (8 atoms, 75 k-points, bands at 38 k-points): 6 s on 4 vCPUs (AMD EPYC)"}, {"method": "PBEsol", "program": "VASP 6.6.1", "values": {"volume": 22.7, "a": 5.668, "c": 11.304}}, {"method": "revPBE", "program": "our DFT code", "values": {"volume": 23.82, "a": 5.764, "c": 11.471}, "vCPU_hours": 0.052, "longest_run": "Our DFT code, revPBE relaxation (8 atoms, 75 k-points, 5 steps): 7 s on 4 vCPUs (AMD EPYC)"}, {"method": "RPBE", "program": "our DFT code", "values": {"volume": 23.97, "a": 5.776, "c": 11.494}, "vCPU_hours": 0.051, "longest_run": "Our DFT code, RPBE single point with band energies (8 atoms, 75 k-points, bands at 49 k-points): 7 s on 4 vCPUs (AMD EPYC)"}], "GGAs with dispersion forces": [{"method": "BEEF-vdW", "program": "VASP 6.6.1", "values": {"volume": 23.48, "a": 5.739, "c": 11.41}}, {"method": "optB86b-vdW", "program": "VASP 6.6.1", "values": {"volume": 23.04, "a": 5.699, "c": 11.347}}, {"method": "optB88-vdW", "program": "VASP 6.6.1", "values": {"volume": 23.28, "a": 5.721, "c": 11.382}}, {"method": "PBE+D3", "program": "our DFT code", "values": {"volume": 22.67, "a": 5.669, "c": 11.287}, "vCPU_hours": 0.047, "longest_run": "Our DFT code, PBE+D3 relaxation (8 atoms, 75 k-points, 5 steps): 5 s on 4 vCPUs (AMD EPYC)"}, {"method": "rev-vdW-DF2", "program": "VASP 6.6.1", "values": {"volume": 23.09, "a": 5.704, "c": 11.356}}, {"method": "revPBE+D3", "program": "our DFT code", "values": {"volume": 22.36, "a": 5.644, "c": 11.231}, "vCPU_hours": 0.05, "longest_run": "Our DFT code, revPBE+D3 relaxation (8 atoms, 75 k-points, 5 steps): 7 s on 4 vCPUs (AMD EPYC)"}, {"method": "rVV10", "program": "VASP 6.6.1", "values": {"volume": 23.58, "a": 5.746, "c": 11.43}}, {"method": "vdW-DF-cx", "program": "VASP 6.6.1", "values": {"volume": 22.85, "a": 5.683, "c": 11.322}}, {"method": "vdW-DF2", "program": "VASP 6.6.1", "values": {"volume": 24.63, "a": 5.834, "c": 11.577}}, {"method": "vdW-DF3-opt2", "program": "VASP 6.6.1", "values": {"volume": 23.0, "a": 5.696, "c": 11.342}}], "meta-GGAs": [{"method": "LAK", "program": "VASP 6.6.1", "values": {"volume": 23.48, "a": 5.74, "c": 11.401}}, {"method": "MS2", "program": "VASP 6.6.1", "values": {"volume": 22.82, "a": 5.683, "c": 11.304}}, {"method": "revTPSS", "program": "VASP 6.6.1", "values": {"volume": 22.92, "a": 5.69, "c": 11.327}}, {"method": "r²SCAN", "program": "our DFT code", "values": {"volume": 22.92, "a": 5.691, "c": 11.327}, "vCPU_hours": 0.064, "longest_run": "Our DFT code, r²SCAN relaxation (8 atoms, 75 k-points, 4 steps): 9 s on 4 vCPUs (AMD EPYC)"}, {"method": "r²SCAN", "program": "VASP 6.6.1", "values": {"volume": 22.87, "a": 5.686, "c": 11.316}}, {"method": "r²SCAN", "program": "ABINIT 10.8.3", "values": {"volume": 22.88, "a": 5.688, "c": 11.316}}, {"method": "r²SCAN+D3", "program": "our DFT code", "values": {"volume": 22.63, "a": 5.667, "c": 11.277}, "vCPU_hours": 0.054, "longest_run": "Our DFT code, r²SCAN+D3 single point (8 atoms, 200 k-points): 7 s on 4 vCPUs (AMD EPYC)"}, {"method": "r²SCAN+D4", "program": "our DFT code", "values": {"volume": 22.71, "a": 5.673, "c": 11.29}, "vCPU_hours": 0.05, "longest_run": "Our DFT code, r²SCAN+D4 relaxation (8 atoms, 75 k-points, 5 steps): 6 s on 4 vCPUs (AMD EPYC)"}, {"method": "r²SCAN+rVV10", "program": "our DFT code", "values": {"volume": 22.75, "a": 5.676, "c": 11.297}, "vCPU_hours": 0.059, "longest_run": "Our DFT code, r²SCAN+rVV10 single point with band energies (8 atoms, 75 k-points, bands at 11 k-points): 9 s on 4 vCPUs (AMD EPYC)"}, {"method": "SCAN", "program": "VASP 6.6.1", "values": {"volume": 22.75, "a": 5.675, "c": 11.302}}], "hybrid functionals": [{"method": "B3LYP", "program": "our DFT code", "values": {"volume": 23.61, "a": 5.747, "c": 11.44}, "vCPU_hours": 0.44, "longest_run": "Our DFT code, B3LYP relaxation (8 atoms, 32 k-points, 5 steps): 67 s on 16 vCPUs (Intel Xeon)"}, {"method": "HSE06", "program": "our DFT code", "values": {"volume": 22.87, "a": 5.685, "c": 11.323}, "vCPU_hours": 0.21, "longest_run": "Our DFT code, HSE06 relaxation (8 atoms, 32 k-points, 4 steps): 17 s on 16 vCPUs (AMD EPYC)"}, {"method": "HSE06", "program": "VASP 6.6.1", "values": {"volume": 22.84, "a": 5.684, "c": 11.312}}, {"method": "HSE06+D3", "program": "our DFT code", "values": {"volume": 22.1, "a": 5.621, "c": 11.191}, "vCPU_hours": 0.21, "longest_run": "Our DFT code, HSE06+D3 relaxation (8 atoms, 32 k-points, 5 steps): 17 s on 16 vCPUs (AMD EPYC)"}, {"method": "HSEsol", "program": "our DFT code", "values": {"volume": 22.44, "a": 5.647, "c": 11.257}, "vCPU_hours": 0.91, "longest_run": "Our DFT code, HSEsol relaxation (8 atoms, 32 k-points, 4 steps): 2.4 min on 16 vCPUs (Intel Xeon)"}, {"method": "PBE0", "program": "our DFT code", "values": {"volume": 22.82, "a": 5.681, "c": 11.316}, "vCPU_hours": 0.27, "longest_run": "Our DFT code, PBE0 single point with band energies (8 atoms, 75 k-points, bands at 3 k-points): 24 s on 16 vCPUs (Intel Xeon)"}, {"method": "r²SCAN0", "program": "our DFT code", "values": {"volume": 22.62, "a": 5.665, "c": 11.279}, "vCPU_hours": 0.37, "longest_run": "Our DFT code, r²SCAN0 relaxation (8 atoms, 32 k-points, 5 steps): 35 s on 16 vCPUs (Intel Xeon)"}, {"method": "r²SCANh", "program": "our DFT code", "values": {"volume": 22.78, "a": 5.677, "c": 11.308}, "vCPU_hours": 0.29, "longest_run": "Our DFT code, r²SCANh relaxation (8 atoms, 32 k-points, 4 steps): 26 s on 16 vCPUs (Intel Xeon)"}]}, "without_a_value": [{"methods": ["r²SCAN-L in VASP"], "why": "Our set-up doesn't run it."}, {"methods": ["OFR2 in VASP"], "why": "Our set-up doesn't run it."}]}